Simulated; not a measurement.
{"formula": "Rb6Au2ICl3", "space_group": "C2/m", "property": "relaxed structure and formation energy", "method": {"name": "r²SCAN+rVV10", "program": "our DFT code"}, "notes": ["A learned potential took the relaxation's first steps, and DFT finished it. No distortion of lower symmetry was looked for, except any that an order of spins or orbitals brings, so the crystal may be unstable against one.", "The values with spin–orbit coupling rest on a further run, with no atom moved. All the others leave it out. In our tests on six compounds, our DFT code and VASP differed by 0.01 eV per atom on average in the coupling's effect on the formation energy.", "The hull is built from a list of measured and predicted phases of these elements, in the same method. Most of those were relaxed by a learned potential and then loosely by DFT, which in a few left the potential's cell as it was.", "In our tests the cohesive energies of 22 transition metals missed by 0.4 eV per atom on average, and a compound carries its elements' errors in proportion.", "A label such as Rb1 counts that element's sites, in the structure's order.", "The formation energy is relative to bcc Rb, fcc Au, solid I₂ and Cl₂ molecules.", "Our list of phases has no other structure of this formula, so none was compared.", "In our tests on compounds of Rh, Ir, Pd, Pt or Au with oxygen or a halogen, the gap in r²SCAN+rVV10 was typically 30 to 50% narrower than HSE06's, which may itself be too wide."], "structure": {"cell": {"a": 20.981, "b": 4.765, "c": 9.646, "beta": 104.4}, "sites": [["Rb", "4i", 0.1635, 0, 0.5925], ["Rb", "4i", 0.1743, 0, 0.0791], ["Rb", "4i", 0.4975, 0, 0.2702], ["Au", "4i", 0.332, 0, 0.6631], ["I", "2a", 0, 0, 0], ["Cl", "2c", 0, 0, 0.5], ["Cl", "4i", 0.3347, 0, 0.1672]], "relaxed_in": "r²SCAN+rVV10", "before_relaxation": {"source": "a calculated one from the Alexandria database", "space_group": "C2/m", "cell": {"a": 21.577, "b": 4.89, "c": 9.934, "beta": 104.29}, "sites": [["Rb", "4i", 0.1634, 0, 0.5919], ["Rb", "4i", 0.1735, 0, 0.0757], ["Rb", "4i", 0.4966, 0, 0.2682], ["Au", "4i", 0.3324, 0, 0.6654], ["I", "2a", 0, 0, 0], ["Cl", "2c", 0, 0, 0.5], ["Cl", "4i", 0.3338, 0, 0.1683]]}}, "values": {"formation_energy_eV_per_atom": -1.461, "energy_above_hull_meV_per_atom": 52, "cohesive_energy_eV_per_atom": 2.96, "band_gap_eV": 3.31, "gap_is_direct": false, "least_direct_gap_eV": 3.43, "density_g_per_cm3": 4.05, "volume_Å3_per_atom": 38.92, "magnetic_order": "none", "formation_energy_with_spin_orbit_eV_per_atom": -1.436, "band_gap_with_spin_orbit_eV": 3.26, "least_direct_gap_with_spin_orbit_eV": 3.33, "dimensions_of_bonding": 3, "is_polar": false, "nearest_neighbours_Å": {"Rb–Cl": 3.25, "Rb–Au": 3.43, "Rb–I": 3.54}, "neighbours": {"Rb1": "3 Cl at 3.32 Å and 3 Au (1 at 3.43 and 2 at 3.45 Å)", "Rb2": "3 Cl (1 at 3.26 and 2 at 3.34 Å), 2 Au at 3.47 Å and 1 I at 3.55 Å [RbCl₃I, with angles of 88, 91, 93 and 177°]", "Rb3": "3 Cl (2 at 3.25 and 1 at 3.31 Å), 1 Au at 3.47 Å and 2 I at 3.54 Å", "Au": "6 Rb (1 at 3.43, 2 at 3.45 and 3 at 3.47 Å) [octahedron, angles 85 to 95°]", "I": "6 Rb (4 at 3.54 and 2 at 3.55 Å) [IRb₆ octahedron, angles 85 to 95°]", "Cl1": "6 Rb (4 at 3.25 and 2 at 3.32 Å) [ClRb₆ octahedron, angles 86 to 94°]", "Cl2": "6 Rb at 3.26 to 3.34 Å [ClRb₆ octahedron, angles 87 to 95°]"}, "lowest_mixture_of_other_formulas": [{"formula": "RbCl", "space_group": "Pm-3m", "share_of_atoms": 0.5, "formation_energy_eV_per_atom": -2.282, "structure_is_from": "the Materials Project"}, {"formula": "RbAu", "space_group": "Cmcm", "share_of_atoms": 0.333, "formation_energy_eV_per_atom": -0.26, "structure_is_from": "Alexandria"}, {"formula": "RbI", "space_group": "Fm-3m", "share_of_atoms": 0.167, "formation_energy_eV_per_atom": -1.71, "structure_is_from": "the Materials Project"}], "energy_above_that_mixture_meV_per_atom": 52}, "notes_on_the_results": {"notes": ["The RbCl in the mixture lies 5 meV per atom below its usual form, which is in space group Fm-3m (COD 9009736).", "The RbAu in the mixture lies 20 meV per atom below a measured form, which is in space group Pm-3m (COD 1517938).", "No moments survive from a start with parallel spins.", "The band gap is indirect, from a point near k = (0.09, 0.43, −0.5) to the zone-boundary point k = (1, 0, −0.5). The least direct gap lies at the zone-boundary point k = (1, 0, −0.5). Here k is in the reciprocal axes of the conventional cell."], "on_the_method": {"known_error": "On compounds with a large volume per atom in our tests, it missed measured formation enthalpies by 0.06 eV per atom and volumes by 1.7% on average. Its competing phases and elements may have used any of our builds. Put on one zero, their energies agreed within 0.13 meV per atom in nine of ten, but about one magnetic run in fifty ended in another state."}}, "run_times": {"relaxation_and_ground_state": ["The learned potential PET-MAD, first guess at the structure, which DFT may not use (12 atoms): 10 s on 4 vCPUs (AMD EPYC).", "Our DFT code, r²SCAN+rVV10 single point, 2 runs (12 atoms): 8 s (15 k-points) and 23 s (24 k-points, spin-polarised) on 4 vCPUs (Intel Xeon).", "Our DFT code, r²SCAN+rVV10 relaxation, 2 runs (12 atoms): 11 s (96 k-points, 2 steps) and 17 s (24 k-points, 6 steps) on 16 vCPUs (Intel Xeon).", "Our DFT code, r²SCAN+rVV10 single point with band energies, 3 runs (12 atoms, 24 k-points): from 9 s (bands at 37 k-points) to 12 s (bands at 32 k-points) on 16 vCPUs (Intel Xeon), summing to 33 s.", "Our DFT code, r²SCAN+rVV10+SOC single point with band energies (12 atoms, 15 k-points, bands at 12 k-points): 18 s on 16 vCPUs (Intel Xeon).", "Together these used 24 vCPU-minutes."]}}